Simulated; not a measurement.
{"formula": "BaSc3(BO3)4", "space_group": "R32", "property": "magnetic ground state among collinear orders", "method": {"name": "r²SCAN", "program": "dft", "known_error": "On insulators without a U in our tests, it told rightly whether a magnet has a net moment or is an antiferromagnet in 124 of 135, missed measured ordered moments by 0.4 μB on average, and gave an order to 9 of 22 that really have none. Its competing phases and elements may have used any of our builds. Put on one zero, their energies agreed within 0.13 meV per atom in nine of ten, but about one magnetic run in fifty ended in another state."}, "notes": ["The moments are spins alone, and a site's is that within a sphere whose radius is about 0.4 of its atom's shortest bond.", "A label such as O1 counts that element's sites, in the structure's order.", "By the formula's charges, its anions' p bands have holes, which r²SCAN tends to spread too far. A real crystal would probably trap those, on single anions or between two, and so have a wider gap."], "caution": "Some of these results are doubtful; see the notes after them.", "structure": {"cell": {"a": 9.891, "c": 8.246}, "sites": [["Ba", "3a", 0, 0, 0], ["Sc", "9d", 0.5541, 0, 0], ["B", "3b", 0, 0, 0.5], ["B", "9e", 0.4439, 0, 0.5], ["O", "9e", 0.5842, 0, 0.5], ["O", "9e", 0.8604, 0, 0.5], ["O", "18f", 0.0251, 0.2234, 0.196]], "relaxed_in": "r²SCAN", "starting_structure": "a calculated one from the Alexandria database"}, "values": {"magnetic_order": "antiferromagnetic", "kind_of_order_is_decided_in_this_method": true, "net_moment_μB_per_formula_unit": 0.0, "site_moments_μB": {"O1": [0.02, -0.02], "O2": [0.06, -0.06], "O3": [0.06, -0.06]}, "list_of_orders": [{"order": "the ground state's order (spins opposed in all of the O3–O3 pairs at 2.95 Å)", "energy_meV_per_magnetic_atom": -0.6}, {"order": "spins opposed in 2/3 of the O3–O3 pairs at 2.95 Å", "energy_meV_per_magnetic_atom": -0.3}, {"order": "parallel spins", "energy_meV_per_magnetic_atom": 0}, {"order": "spins opposed in 1/3 of the O3–O3 pairs at 2.95 Å", "energy_meV_per_magnetic_atom": 0.3}]}, "ground_state": {"method": "r²SCAN", "program": "dft", "energy_above_hull_meV_per_atom": 48}, "notes_on_the_results": {"notes": ["By their coarse meshes of k-points, the list's energies can be several meV off.", "Spins are parallel out to 2.39 Å, and opposed in all of the O3–O3 pairs at 2.95 Å and in half of the O2–O3 pairs at 3.03 Å. Each spin is spread over several atoms or lies between them. The spin density's absolute value adds up to 0.98 μB per formula unit, and the moments within atomic spheres, without their signs, to 0.59. The state that counts as parallel spins has a net moment of 0.99 μB per formula unit.", "This is the lowest state found from five collinear starts. The list's distances and energies, per magnetic atom, are from rougher runs with fewer k-points, on the structure relaxed from parallel spins. With the full k-points, and relaxed only where that promised a gain, this state lies 0.6 meV per magnetic atom below parallel spins. Relaxing this order promised next to no gain, so its structure is the one to which the parallel start relaxed. The list leaves out the starts that lost their opposed spins, or that were compared only on other k-points. On the structure relaxed from parallel spins, this order lies 0.6 meV per magnetic atom below them with the full k-points, and 0.6 below them with a finer mesh. The atoms that count as magnetic here are 3/4 of the O."]}}